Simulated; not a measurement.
{"subject": "Diffusion of one Pt adatom at a B step (with a triangular microfacet) of Co(0001)", "series": ["Adatoms at a B step (with a triangular microfacet) of Co(0001), in which the adatom changes", "Pt adatoms at a B step (with a triangular microfacet) of metals' close-packed faces, in which the substrate's metal changes"], "substrate": "The cell has Co₁₀₈ and one adatom, in 7.55 × 17.90 Å at 90°, and is 24.6 Å high. It was cut from the hcp crystal (a = 2.516 Å in RPBE, and r²SCAN+rVV10's c/a of 1.626), with close-packed rows along x, and its lowest 54 atoms are held. The slab is the vicinal (1 0 -1 8) face, whose straight steps have no kinks and lie only four or five rows apart. In RPBE the slab's moments of over 0.3 μB are all parallel. The clean slab was relaxed in each semilocal method, also from one random shake, which found nothing lower by over 0.02 eV. No other reconstruction was tried, whatever the real face does.", "method": {"RPBE": "Plane-wave PAW in the DFT code, with a cutoff of 420 eV (the middle of a smooth one), 4 × 2 k-points shifted off Γ, Gaussian smearing of 0.15 eV extrapolated to zero, and a dipole correction. Spin is collinear, with a free moment. Each site and saddle is converged to 0.03 eV/Å on DFT's own forces, and each saddle's DFT curvature along its path is negative or nearly zero, unless a doubt says otherwise. Forces had an SCF tolerance of 1e-6 eV an atom, which is looser than the default. Each energy had the default, and the program's search for lower electronic states. In a magnetic slab that search keeps the order of the slab's moments.", "r²SCAN+rVV10": "Converged in the same way at its own lattice constant (-2.1%), with a cutoff of 570 eV. RPBE's points didn't give its barriers, so it had a search of its own, from those paths.", "search": "The learned potential PET-OMat-S v1.0.0 and then PET-MAD-S v1.6.0, corrected to this case's 112 RPBE points, proposed the structures. From 16 unlike places it found 6 sites and traced 4 paths between sites, and 3 exchanges with one surface atom, of which DFT followed the lowest if it came within about 0.6 eV of the hops. Every energy here is DFT's, but which sites a saddle joins, and the stability of each point in other directions, rest on that corrected potential.", "left_out": "The energies have no zero-point or thermal part, and no spin–orbit coupling. The cell is neutral, and the surface has no defects but those named."}, "known_errors": ["Against 5 measured barriers along steps, r²SCAN+rVV10's median error is 35% (0.27 eV), and against 10 measured Ehrlich–Schwoebel barriers it is 0.15 eV (120% of their mean size), with 0.68 eV the worst. PBEsol's are 39% and 136%, and RPBE's 30% and 98%. Always guessing the median measured value would err by 18% and 0.05 eV (44%), so both miss our marks. It was noticed afterwards that one measured descent probably counts from a trap at the step's brink. Counted so, r²SCAN+rVV10's median error falls to 0.10 eV (85%), which still misses. Real steps have kinks, at which descent can be easier. On flat faces, mostly of metals, r²SCAN+rVV10's barriers have a median error of 26% against 87 measurements, which misses our mark of 20%.", "Against 26 measured adsorption energies of metal atoms, nearly all on metals, r²SCAN+rVV10's median error is 26% (0.53 eV; always guessing the measured median gives 15%), and it binds too strongly in 21. That misses our mark of 10%.", "A harder search from other starts, begun on another potential, was made for 7 random cases of this sort (1 slower one had not ended, and may do worse). It changed none of 27 barriers by over 0.03 eV, and 1 more had a value in only one of the searches. Rearranged structures are only met by chance, and it met one over 0.1 eV below the usual search's lowest in none of those cases.", "In 4 random cases at steps, one more layer with a finer k-mesh and more vacuum changed barriers by a mean of 0.02 eV (4% of their mean size) and at most 0.05 eV, and adsorption energies by a mean of 0.01 eV (1% or less of their mean size) and at most 0.01 eV. It changed one case's Ehrlich–Schwoebel barriers by more, from +0.09 to -0.06 eV by a hop, and from -0.07 to -0.16 by exchange. Wider terraces weren't tried. "], "meanings": "An adsorption energy is from the clean slab and the free atom, and is negative where the atom binds. The terrace's hop runs along the step, between the first and second rows behind the edge's own. A barrier for descending counts from the lowest site at the brink, or from the terrace's if the brink has none. An Ehrlich–Schwoebel barrier is the descent's saddle less that of the terrace's hop. In an exchange the adatom takes the place of an atom of the edge, and pushes it out to the step's foot. Exchange on the terrace and along the foot isn't covered, though on some (100) faces it is the terrace's easier move.", "doubts": ["Some of these results are doubtful; see the notes after them."], "energies_eV": {"barrier for hopping on the terrace": {"RPBE": 0.119, "r²SCAN+rVV10": 0.045}, "barrier for hopping along the step's foot": {"RPBE": 0.48, "r²SCAN+rVV10": 0.433}, "barrier for descending by a hop": {"RPBE": 0.539, "r²SCAN+rVV10": 0.748}, "Ehrlich–Schwoebel barrier, by a hop": {"RPBE": 0.325, "r²SCAN+rVV10": 0.513}, "barrier for descending by exchange": {"RPBE": 0.118}, "Ehrlich–Schwoebel barrier, by exchange": {"RPBE": -0.095}, "energy at the step's foot, from the terrace": {"RPBE": -0.749, "r²SCAN+rVV10": -1.01}, "adsorption energy at the step's foot": {"RPBE": -5.165, "r²SCAN+rVV10": -6.396}}, "not_found": ["r²SCAN+rVV10 has no barrier for descending by exchange, as it didn't converge on a saddle at the top of the path."], "rates_per_second": {"about": "At 25, 100, 250 and 400 °C, for crossing one copy of that saddle from the site that its barrier counts from, by transition-state theory with no tunnelling or recrossing. Every method takes RPBE's prefactors, which treat the adatom alone, on a held slab, as a quantum harmonic oscillator. The prefactors haven't been checked against measurements, and an error of 0.1 eV in a barrier changes a rate 49-fold at 25 °C and 5.6-fold at 400 °C.", "hopping on the terrace": {"prefactor": "1.6e12, 1.6e12, 1.6e12, 1.6e12 (from vibrations of 1.9, 1.9 and 4.1 THz at the site, and 2.2 and 4.1 THz across the saddle)", "RPBE": "1.6e10, 4.0e10, 1.1e11, 2.1e11", "r²SCAN+rVV10": "2.8e11, 4.0e11, 5.9e11, 7.4e11"}, "hopping along the step's foot": {"prefactor": "1.4e12, 1.4e12, 1.4e12, 1.4e12 (from vibrations of 1.8, 2.6 and 3.6 THz at the site, and 3.4 and 3.7 THz across the saddle)", "RPBE": "1.1e4, 4.6e5, 3.3e7, 3.6e8", "r²SCAN+rVV10": "6.7e4, 2.0e6, 9.4e7, 8.0e8"}, "descending by a hop": {"prefactor": "1.3e12, 1.3e12, 1.3e12, 1.3e12 (from vibrations of 1.7, 1.9 and 4.2 THz at the site, and 2.4 and 4.2 THz across the saddle)", "RPBE": "1.0e3, 7.0e4, 8.6e6, 1.2e8", "r²SCAN+rVV10": "3.0e-1, 1.1e2, 8.3e4, 3.4e6"}, "descending by exchange": {"prefactor": "1.6e12, 1.6e12, 1.6e12, 1.6e12 (assumed to be that for hopping on the terrace, so these rates may be tenfold off or more)", "RPBE": "1.6e10, 4.1e10, 1.2e11, 2.1e11"}}, "sites_and_saddles_in_RPBE": {"terrace site": {"nearest_neighbours_A": "3 Co at 2.43", "distance_beyond_the_edge's_row_A": -3.56, "height_over_the_edge's_row_A": 2.02, "most_displaced_atom_of_the_slab": "Co, by 0.11 Å", "adatom's_Bader_charge_e": -0.51, "adatom's_Hirshfeld_moment_muB_along_the_top_layer's": 0.65, "change_in_the_work_function_eV": -0.08, "atoms_around_the_adatom_A": "Pt 0.00 0.00 0.00; Co 0.00 1.91 -1.51; Co 1.32 -0.31 -2.02; Co -1.32 -0.31 -2.02; Co 0.00 -2.40 -2.54; Co -2.52 1.84 -1.57; Co 2.52 1.84 -1.57; Co 0.00 0.89 -3.80"}, "saddle on the terrace": {"energy_over_the_terrace_site_eV": 0.119, "nearest_neighbours_A": "2 Co at 2.40, 1 Co at 2.61", "distance_beyond_the_edge's_row_A": -3.08, "height_over_the_edge's_row_A": 2.02, "most_displaced_atom_of_the_slab": "Co, by 0.16 Å", "adatom's_Bader_charge_e": -0.52, "adatom's_Hirshfeld_moment_muB_along_the_top_layer's": 0.62, "change_in_the_work_function_eV": -0.08, "adatom's_rough_share_of_the_motion_along_the_path": 0.84, "atoms_around_the_adatom_A": "Pt 0.00 0.00 0.00; Co -0.49 -0.82 -2.20; Co 0.91 1.47 -1.66; Co -1.64 1.32 -1.53; Co 2.06 -0.74 -2.09; Co -0.41 3.50 -1.26; Co -2.98 -0.74 -2.17; Co 0.82 -2.88 -2.67; Co 0.83 0.42 -3.92; Co 3.39 1.39 -1.69"}, "site at the brink": {"energy_over_the_terrace_site_eV": -0.094, "nearest_neighbours_A": "2 Co at 2.43, 1 Co at 2.47", "distance_beyond_the_edge's_row_A": -0.54, "height_over_the_edge's_row_A": 2.01, "most_displaced_atom_of_the_slab": "Co, by 0.09 Å", "adatom's_Bader_charge_e": -0.55, "adatom's_Hirshfeld_moment_muB_along_the_top_layer's": 0.58, "change_in_the_work_function_eV": 0.01, "atoms_around_the_adatom_A": "Pt 0.00 0.00 0.00; Co 1.31 1.00 -1.78; Co -1.33 1.00 -1.77; Co -0.01 -1.16 -2.18; Co 2.51 -1.09 -2.25; Co -2.53 -1.09 -2.25; Co -0.01 2.23 -3.49; Co 1.24 0.08 -4.00; Co -1.26 0.08 -4.00"}, "saddle of the descent by a hop": {"energy_over_the_terrace_site_eV": 0.445, "nearest_neighbours_A": "2 Co at 2.35", "distance_beyond_the_edge's_row_A": 1.19, "height_over_the_edge's_row_A": 1.6, "most_displaced_atom_of_the_slab": "Co, by 0.10 Å", "adatom's_Bader_charge_e": -0.5, "adatom's_Hirshfeld_moment_muB_along_the_top_layer's": 0.62, "change_in_the_work_function_eV": 0.14, "adatom's_rough_share_of_the_motion_along_the_path": 0.95, "atoms_around_the_adatom_A": "Pt 0.00 0.00 0.00; Co 1.33 -0.79 -1.76; Co -1.34 -0.79 -1.76; Co 0.00 0.44 -3.46; Co 0.00 -2.87 -2.24; Co 1.26 2.55 -3.05; Co -1.26 2.55 -3.05"}, "saddle of the descent by exchange": {"energy_over_the_terrace_site_eV": 0.024, "nearest_neighbours_A": "1 Co at 2.40, 1 Co at 2.45, 1 Co at 2.57, 1 Co at 2.73", "distance_beyond_the_edge's_row_A": -0.72, "height_over_the_edge's_row_A": 1.73, "most_displaced_atom_of_the_slab": "Co, by 0.77 Å", "adatom's_Bader_charge_e": -0.6, "adatom's_Hirshfeld_moment_muB_along_the_top_layer's": 0.57, "change_in_the_work_function_eV": -0.01, "adatom's_rough_share_of_the_motion_along_the_path": 0.27, "atoms_around_the_adatom_A": "Pt 0.00 0.00 0.00; Co 0.40 1.85 -1.47; Co -1.02 -1.08 -1.95; Co 1.52 -0.94 -1.85; Co -2.11 1.00 -1.41; Co 2.85 1.12 -1.50; Co 0.30 0.23 -3.63; Co 0.31 -3.12 -2.44; Co -0.98 2.35 -3.25; Co -3.51 -0.98 -1.97"}, "site at the step's foot": {"energy_over_the_terrace_site_eV": -0.749, "nearest_neighbours_A": "3 Co at 2.54, 2 Co at 2.55", "distance_beyond_the_edge's_row_A": 2.24, "height_over_the_edge's_row_A": 0.15, "most_displaced_atom_of_the_slab": "Co, by 0.07 Å", "adatom's_Bader_charge_e": -0.59, "adatom's_Hirshfeld_moment_muB_along_the_top_layer's": 0.53, "change_in_the_work_function_eV": 0.03, "atoms_around_the_adatom_A": "Pt 0.00 0.00 0.00; Co -1.27 -2.11 -0.62; Co -1.27 1.21 -1.84; Co 1.30 -2.10 -0.61; Co 0.01 -0.93 -2.37; Co 1.30 1.21 -1.83; Co -2.51 -0.91 -2.32; Co 2.54 -0.91 -2.32; Co 0.02 3.31 -1.39; Co 0.02 0.95 -3.96"}, "saddle along the step's foot": {"energy_over_the_terrace_site_eV": -0.268, "nearest_neighbours_A": "1 Co at 2.38, 1 Co at 2.40, 2 Co at 2.69", "distance_beyond_the_edge's_row_A": 2.15, "height_over_the_edge's_row_A": 0.15, "most_displaced_atom_of_the_slab": "Co, by 0.24 Å", "adatom's_Bader_charge_e": -0.54, "adatom's_Hirshfeld_moment_muB_along_the_top_layer's": 0.49, "change_in_the_work_function_eV": 0.03, "adatom's_rough_share_of_the_motion_along_the_path": 0.89, "atoms_around_the_adatom_A": "Pt 0.00 0.00 0.00; Co 0.00 -2.29 -0.63; Co 0.00 1.40 -1.96; Co -1.23 -0.81 -2.25; Co 1.23 -0.81 -2.25; Co 2.51 -2.03 -0.59; Co -2.51 -2.03 -0.59; Co -2.51 1.29 -1.83; Co 2.51 1.29 -1.83; Co -1.26 3.44 -1.41; Co 1.26 3.44 -1.41; Co 0.00 -3.01 -2.85"}}, "clean_surface": {"work_function_eV": {"RPBE": 4.44, "r²SCAN+rVV10": 4.71}, "largest_Hirshfeld_moment_of_an_atom_muB": {"RPBE": 1.9, "r²SCAN+rVV10": 2.01}}, "free_atom": {"moment_muB": {"RPBE": 2.0, "r²SCAN+rVV10": 2.0}}, "notes_on_the_results": {"doubts": ["The search met a structure in which the atom has gone beneath the surface, or displaced or reacted with its atoms, and which is 0.33 eV lower in r²SCAN+rVV10. So any barriers are those of a metastable adatom, and the barrier to that structure, which wasn't calculated, may be lower."]}, "run_times": ["r²SCAN+rVV10 relaxation of a bulk metal in the DFT code (2 atoms): 14 s on 8 vCPUs (AMD EPYC).", "r²SCAN+rVV10 relaxation of a clean slab (108 atoms): 947 s on 16 vCPUs (AMD EPYC).", "RPBE relaxation of a bulk metal in the DFT code (2 atoms): 13 s on 8 vCPUs (AMD EPYC).", "RPBE relaxation of a clean slab, 2 runs (108 atoms): 73 to 461 s each on 16 vCPUs (AMD EPYC).", "search for sites and paths on the learned potential PET-OMat-S v1.0.0 (109 atoms): 312 s on 8 vCPUs (AMD EPYC).", "RPBE single points that steer the search in the DFT code, 9 runs (109 atoms): 254 to 569 s each on 16 vCPUs (AMD EPYC, AMD EPYC 9755, Intel Xeon).", "search for sites and paths on the learned potential PET-OMat-S v1.0.0, corrected to the DFT points so far, 3 runs (109 atoms): 360 to 832 s each on 8 vCPUs (AMD EPYC, Intel Xeon).", "RPBE points that settle a minimum, and its search for lower states, in the DFT code, 6 runs (109 atoms): 600 to 1,125 s each on 16 vCPUs (AMD EPYC, Intel Xeon).", "RPBE points that settle a saddle, and its search for lower states, in the DFT code, 8 runs (109 atoms): 528 to 5,061 s each on 16 vCPUs (AMD EPYC, Intel Xeon).", "search for sites and paths on the learned potential PET-MAD-S v1.6.0, corrected to the DFT points so far, 9 runs (109 atoms): 219 to 979 s each on 8 vCPUs (AMD EPYC, Intel Xeon).", "RPBE single point of a clean slab, with the search for lower states, in the DFT code (108 atoms): 435 s on 16 vCPUs (AMD EPYC).", "RPBE states of a free atom in the DFT code (1 atoms): 24 s on 8 vCPUs (AMD EPYC).", "RPBE single points for the adatom's vibrations in the DFT code, 6 runs (109 atoms): 671 to 1,787 s each on 16 vCPUs (AMD EPYC, Intel Xeon).", "r²SCAN+rVV10 single point of a clean slab, with the search for lower states, in the DFT code (108 atoms): 2,042 s on 16 vCPUs (Intel Xeon).", "r²SCAN+rVV10 states of a free atom in the DFT code (1 atoms): 323 s on 8 vCPUs (AMD EPYC).", "r²SCAN+rVV10 points that settle a minimum, and its search for lower states, in the DFT code, 3 runs (109 atoms): 674 to 1,097 s each on 32 vCPUs (AMD EPYC, Intel Xeon).", "r²SCAN+rVV10 points that settle a saddle, and its search for lower states, in the DFT code, 4 runs (109 atoms): 1,317 to 2,229 s each on 32 vCPUs (AMD EPYC, Intel Xeon).", "r²SCAN+rVV10 single points that steer the search in the DFT code (109 atoms): 684 s on 16 vCPUs (AMD EPYC).", "r²SCAN+rVV10 points that settle a saddle, and its search for lower states, in the DFT code, 4 runs (109 atoms): 126 to 259 s each on one H100.", "r²SCAN+rVV10 points that settle a minimum, and its search for lower states, in the DFT code, 3 runs (109 atoms): 80 to 133 s each on one H100.", "r²SCAN+rVV10 single points that steer the search in the DFT code (109 atoms): 25 s on one H100."]}